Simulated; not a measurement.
{"formula": "Cr2Ni5Rh", "space_group": "Immm", "property": "Bader charges", "method": {"name": "r²SCAN, with Bader's analysis of the density", "program": "our DFT code", "known_error": "In our tests on over 100 crystals, our DFT code's and VASP's mean charges of an element differed by 0.01 e in the median, and by about 0.3 e at most, in perchlorates, where our DFT code's match a calculation with all the electrons."}, "notes": ["Sites are numbered by element in the order of the structure's list, and are given only where an element's atoms differ by 0.05 e or more.", "A Bader charge is not an oxidation state: in a salt it's usually smaller, and in an alloy it also counts how the atoms share the space.", "Our own script averages the atoms' charges, and gives any maximum of the density on a bond between two like atoms of a non-metal or metalloid to those atoms.", "Electrons between the atoms, as in an electride, count as an atom's unless the density has a maximum there.", "The remaining notes are on the crystal's structure and ground state.", "r²SCAN puts the magnetic metals Cr, Fe and Co too low in energy beside many of their compounds, so one that has been made can seem unstable, most of all where that element is among its competing phases.", "r²SCAN can give a metal moments that are too large, or that the real one lacks, and can choose the wrong order."], "values": {"mean_charges_e": {"Cr": 0.71, "Ni": -0.19, "Rh": -0.47}, "charges_of_unlike_sites_e": {"Ni1": -0.05, "Ni2": -0.22}, "mean_basin_volumes_Å3": {"Cr": 10.3, "Ni": 11.5, "Rh": 14.9}}, "structure": {"cell": {"a": 5.053, "b": 5.061, "c": 7.27}, "sites": [["Cr", "2a", 0, 0, 0], ["Cr", "2d", 0.5, 0, 0.5], ["Ni", "2b", 0, 0.5, 0.5], ["Ni", "8k", 0.25, 0.25, 0.25], ["Rh", "2c", 0.5, 0.5, 0]], "relaxed_in": "r²SCAN", "starting_structure": "a calculated one from the Alexandria database"}, "ground_state": {"method": "r²SCAN", "program": "our DFT code", "energy_above_hull_meV_per_atom": 63, "magnetic_order": "ferrimagnetic"}, "run_times": {"this_property": ["Our DFT code, r²SCAN single point with Bader charges (8 atoms, 10×10×10 k-mesh, spin-polarised): 38 s on 16 vCPUs (AMD EPYC)."]}}